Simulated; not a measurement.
{"formula": "CsVHP3O10", "space_group": "C2/c", "property": "magnetic ordering temperature, exchange couplings and magnons", "method": {"name": "r²SCAN+U (U = 1 eV on V) fit to collinear orders' energies, with a classical Monte Carlo", "program": "The DFT code and UppASD 6.0.2", "known_error": "On oxides and fluorides with a U it was mostly too low, and came within a quarter of the measured ordering temperature for 7 of 9 in our first test but only 1 of 11 in a second, where it gave 0.1 to 2 times the measured one, and it was far too high for a ferromagnetic iodide."}, "notes": ["These values belong to the calculated collinear order, which may well not be the real one, and another order would have others.", "The couplings are from the energies of collinear orders, with the relaxed crystal held. 16 runs were made, in cells of up to 64 atoms. The k-meshes have 12 to 24 points.", "The magnons are from linear spin-wave theory without anisotropy.", "The Curie–Weiss temperature is much rougher than an ordering temperature, and can have the wrong sign where couplings compete.", "A coupling's neighbours are the number of such pairs that an atom of its first site has, on average.", "With the same couplings, quantum spins S would have mean-field and Curie–Weiss temperatures (S + 1)/S times as large as these classical ones.", "With a U the couplings and magnons may still be too strong. Classical spins order too low, which can hide that in the temperature.", "The remaining notes are on the crystal's structure and ground state.", "In our tests on oxides, the gap in r²SCAN with a U missed measured ones by 0.5 eV on average, and was about as often too wide as too narrow.", "r²SCAN+U can choose the wrong magnetic order, or give one to a crystal that really has none."], "structure": {"cell": {"a": 12.144, "b": 8.787, "c": 9.018, "beta": 110.63}, "sites": [["Cs", "4e", 0, 0.0599, 0.25], ["V", "4c", 0.25, 0.25, 0], ["H", "4d", 0.25, 0.25, 0.5], ["P", "4e", 0, 0.6247, 0.25], ["P", "8f", 0.2068, 0.4395, 0.301], ["O", "8f", 0.0718, 0.287, 0.8933], ["O", "8f", 0.0827, 0.4854, 0.6955], ["O", "8f", 0.1753, 0.3197, 0.401], ["O", "8f", 0.2138, 0.065, 0.1013], ["O", "8f", 0.2407, 0.125, 0.8139]], "relaxed_in": "r²SCAN+U (U = 1 eV on V)", "starting_structure": "a calculated one from the Materials Project"}, "values": {"neel_temperature_K": null, "mean_field_temperature_K": 2.1, "curie_weiss_temperature_K": -2.6, "model_keeps_the_order": true, "magnon_bandwidth_meV": 0.6, "fastest_magnon_speed_km_per_s": 0.4, "slowest_magnon_speed_km_per_s": 0.05, "mean_spins_with_what_they_induce_μB": {"V": 2.0}, "chief_couplings": [{"pair": "V–V", "distance_Å": 6.16, "neighbours": 2, "spins": "opposed", "J_meV": -0.03}, {"pair": "V–V", "distance_Å": 6.3, "neighbours": 4, "spins": "opposed", "J_meV": -0.13}, {"pair": "V–V", "distance_Å": 7.49, "neighbours": 2, "spins": "parallel", "J_meV": -0.03}, {"pair": "V–V", "distance_Å": 8.75, "neighbours": 2, "spins": "opposed", "J_meV": 0.0}]}, "ground_state": {"method": "r²SCAN+U", "program": "dft", "energy_above_hull_meV_per_atom": 0, "magnetic_order": "antiferromagnetic"}, "notes_on_the_results": {"notes": ["They are fitted to E = −Σ J e·e over pairs of unit vectors, so a positive J favours parallel spins. There are 7 couplings, out to 9.0 Å, which take in those of longer bonds. Of the couplings, 3 are too small to tell from none, and taken as none. The fit misses the energies by 0.00 meV per spin, where those energies span 0.60 meV per spin.", "All of one atom's couplings add up to: V +0.55 meV. In such a sum each counts as positive where it favours this order. In the model, parallel spins lie 0.60 meV per spin above this order, with the structure held.", "In the model this order is stable against every small turn, so no spiral, canting or other order lies lower.", "In a classical Monte Carlo (UppASD) it orders at 1.2 K, against 2.1 K in mean field. In one direction the order has next to no stiffness, so the Monte Carlo's figure depends much on the shape of the sample that was simulated, and isn't given as a value."]}, "run_times": {"this_property": ["r²SCAN+U single point, 16 runs (spin-polarised): from 16 s (32 atoms, 24 k-points) to 45 s (64 atoms, 18 k-points) on 16 vCPUs (AMD EPYC), summing to 8.1 min.", "UppASD, classical Heisenberg Monte Carlo temperature scan with the model's ground state and spin waves (2 spins and 10 couplings per cell, supercells of some thousands of spins): 22 s on 16 vCPUs (AMD EPYC).", "Together these used 2.3 vCPU-hours."]}}